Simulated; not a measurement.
{"title": "Selective deposition: a molecule's loss from a full layer of AcOH [acetic acid] on amorphous SiO₂ with 4.1 OH per nm², by H₂O [water]", "notation": "A star marks what is bound to the surface. Where an atom or a bond is called the face's, it may be the layer's.", "scope": "Only a few sorts of loss were searched, and “the by-product” is whatever leaves the layer. No other isomer of what leaves was searched.", "series": [{"series": "Selective deposition: a molecule's loss from a layer of AcOH [acetic acid] on each surface, by H₂O [water]", "what_changes": "the surface"}, {"series": "Selective deposition: a molecule's loss from a layer of each inhibitor on amorphous SiO₂ with 4.1 OH per nm², by H₂O [water]", "what_changes": "the inhibitor"}, {"series": "Selective deposition: a molecule's loss from a layer of AcOH [acetic acid] on amorphous SiO₂ with 4.1 OH per nm², by each co-reactant", "what_changes": "the co-reactant"}], "method": {"slab": "The slab was cut from a glass that the learned potential PET-MAD-S 1.6 quenched from the melt, and that r²SCAN+rVV10 relaxed to zero stress. Its lower part is held, and the cut bonds there are capped with H or OH. That potential chose which silanols to condense, and annealed the top, and r²SCAN+rVV10 then chose among several forms. It carries a layer of C₂H₃O₂ from AcOH, held by O–Si bonds, in place of some of the face's OH (AcOH + OH* → C₂H₃O₂* + H₂O), with 5 in the cell, or 3.4 per nm². Learned potentials proposed that packing, and it's full by our own criterion. For each sort of loss up to three molecules were tried, from the half that the potential finds better held (or the nearest pairs, for a disulfide), and the easiest is given. A weaker one may go sooner, and the last ones later. For this record DFT relaxed all but the 34 held atoms of the slab's 126 (Si₂₉C₁₀H₂₂O₆₅), in a periodic cell of 12.05 by 12.04 Å at 91° (1.45 nm²) that is 30 Å high.", "dft": "Plane-wave PAW DFT, with a cutoff of 540 eV (around which the plane waves fade out), the Γ point alone, Gaussian smearing of 0.01 eV and a dipole correction. Each gas is one molecule in a box, at the same cutoff. Structures were converged on r²SCAN+rVV10's own forces, to 0.03 eV/Å unless a doubt says otherwise, by our optimiser, in which a learned potential only chooses the next point. Each energy is then a single point with a search for lower electronic states, magnetic ones included. The values in HSE06-D3(BJ), optB88-vdW, rev-vdW-DF2 and ωB97M-V are such single points on r²SCAN+rVV10's structures, and not those methods' own minima or saddles.", "search_for_poses": "The bound state is the lowest unreacted one that the searches for reactions met, so only places near the reacting sites were tried.", "search_for_reactions": "The sorts of reaction were chosen by rule, from the molecule's groups and the face's sites. Each was searched with the potential PET-MAD (PET-MAD-S 1.6, learned from r²SCAN without spin), with D3(BJ) added, from many docked starts at a few sites of each kind, by climbing from half-made bonds and by driving them. DFT followed the likeliest paths of the likeliest sorts, going by their tops and by how firmly their products are held. A product is its own path's, and a lower one may lie at another site. A saddle has a negative curvature in DFT, and was followed down on both sides. No barrier was searched for between the gas, the bound state and a path's own start. A lower path, or another reaction altogether, may exist.", "warnings": "The optimiser's points go through the program's interface for dynamics, which can warn of a trajectory's energy whenever the search jumps to an unrelated structure. A real change of electronic state at a given structure shows against its single point, and is then listed as a doubt.", "states": "All of these are r²SCAN+rVV10's, unless a key names another method. An atom's number is its place in the cell, and a bonded neighbour is any atom within about 1.3 times the sum of the covalent radii, which at a saddle can be a mere contact. Energies count from the surface before the step, with any arriving gas far away. An imaginary wavenumber is from DFT's curvature along a direction that the optimiser's model gave, so its size is a lower limit. A slab's gap and edges are those of the whole thin slab at its k-points, surface states and underside included, so they aren't the material's own. Where a molecule has no bound empty level, its LUMO is a state of its box. The dipole is the whole cell's, and is positive where its positive end is on top. Lists of vibrations hold the other atoms still, and so can give a smaller imaginary one. Positions are those of the molecule and the atoms that hold it, with the vacuum along +z."}, "known_errors": ["This method's transition states missed our check against measurements: r²SCAN+rVV10 put 18 of 19, mostly of small molecules on silicon and metals, lower against the gas than experiments do, and was off by 0.38 eV on average (76% of their mean size, or 3.7 decades in a rate at 250 °C), and rev-vdW-DF2 by 0.30 eV (59%). A second check judged r²SCAN+rVV10's mean errors by pass marks that we fixed beforehand. Its measurements are mostly of small molecules, and its desorptions mostly of weakly bound ones, near 200 K. The 55 free-energy barriers to desorption from metals were 22% off, mostly too high, which passes, but is no better than guessing one value for all (rev-vdW-DF2 was 30% off, mostly too low, and misses). Without Au and Ag r²SCAN+rVV10's error is 32%, which would miss. The 31 on bare oxides and graphite were 18% off, which passes (rev-vdW-DF2 was 29% off, and misses). The 20 prefactors of desorption were 1.5 decades off, mostly too high, which only just passes, but is no better than guessing one value for all. The 16 free-energy barriers to a first reaction on metals were 26% off, mostly too low, which misses (rev-vdW-DF2 was 26% off, mostly too low, and misses). The 14 free-energy barriers to a layer's decomposition on metals were 51% off, mostly too high, which misses, and is no better than guessing one value for all (rev-vdW-DF2 was 50% off, and misses). The worst was four times too high, in a perfect layer that left its fragments no free site, and 3 more layers gave no value. The 10 chances that a precursor reacts at a collision were 4.2 decades off, too high in 8, which misses, and is no better than guessing one value for all (rev-vdW-DF2 was 4.0 decades off, too high in 8, and misses). About half of those references are our estimates from the dose that saturates a face, whereas the calculation is for its best site. The 12 chances that H₂ or CH₄ reacts at a collision with a metal were 1.6 decades off, too high in 12, which passes (rev-vdW-DF2 was 1.0 decades off, too high in 10, and passes). The 43 full layers' densities were 27% off, which misses. On metals the outcome was right for 42 of 43 molecules that react on heating, and 18 of 27 that leave whole, which misses. Another 5 of its slowest cases hadn't ended. No rate was checked for a precursor of Mo, Ru or Hf, on a native oxide, or for any precursor on a layer.", "Outside the rates, energies are electronic ones, extrapolated to no smearing, with no zero-point, thermal or entropy terms and no spin–orbit coupling. They hold for this slab and coverage, and the slab's size wasn't varied for this case.", "The layer is one small, perfect patch, and its neighbours' rearranging adds noise to every energy. A molecule beside a gap, a step or an earlier loss may go much sooner. One that has made further bonds to the face or to its neighbours, which this layer leaves out, may go much later.", "These are calculated steps on ideal slabs, and no forecast of whether or where a film grows, even where the methods agree. A rule that we built on such steps called 22 of 50 published cases of selective deposition rightly (44%), where always saying “no selectivity” gets 25.", "The SiO₂ slab isn't in its lowest form. The values here count from the slab as it was prepared, unless they say otherwise."], "doubts": ["This is one patch of 1.5 nm² of one glass, whose sites differ from each other and from other patches'. It has strained small rings, and hollows about 5 Å deep.", "Some of these results are doubtful; see the notes after them."], "binding": {"value": {"quantity": "adsorption energy, which is negative where it binds. With its sign turned it's the barrier to desorption, if none lies in the way of adsorption", "eV": {"r²SCAN+rVV10": -0.62, "HSE06-D3(BJ)": -0.53, "optB88-vdW": -0.61, "rev-vdW-DF2": -0.56, "ωB97M-V": -0.54}, "agreement": "The slab's 5 methods with dispersion agree on the sign, and span 0.09 eV, or 15% of r²SCAN+rVV10's value."}, "held_by": "1 hydrogen bond between its O and the face's H and 2 hydrogen bonds between its H and the face's O", "shortest_distances_Å": {"its O to the face's H": 1.66, "its H to the face's O": 2.01}, "states": {"the surface alone": {"bonded_neighbours_Å": {"H91": "O90 0.98", "O95": "C93 1.20"}, "bader_charges_e": {"H91": 0.65, "O95": -1.22}, "gap_eV": {"r²SCAN+rVV10": 5.3, "HSE06-D3(BJ)": 6.62}, "band_edges_from_the_vacuum_eV": {"r²SCAN+rVV10": {"highest_filled": -6.75, "lowest_empty": -1.45}, "HSE06-D3(BJ)": {"highest_filled": -7.69, "lowest_empty": -1.07}}, "dipole_e_Å": -0.04}, "the free molecule": {"bonded_neighbours_Å": {"O127": "H128 0.96, H129 0.96", "H128": "O127 0.96"}, "bader_charges_e": {"O127": -1.13, "H128": 0.57}, "homo_lumo_gap_eV": {"r²SCAN+rVV10": 7.22, "HSE06-D3(BJ)": 7.97}}, "the bound molecule": {"bonded_neighbours_Å": {"H91": "O90 1.00", "O95": "C93 1.21", "O127": "H128 0.97, H129 0.97", "H128": "O127 0.97"}, "bader_charges_e": {"H91": 0.66, "O95": -1.24, "O127": -1.2, "H128": 0.61, "sum over the atoms from the gas": 0.02}, "gap_eV": {"r²SCAN+rVV10": 5.45, "HSE06-D3(BJ)": 6.69}, "dipole_e_Å": -0.21}}, "vibrations": {"method": "r²SCAN+rVV10, harmonic, with imaginary wavenumbers written as negative", "moving_atoms": "H3O3", "zero_point_energy_less_the_reactants_eV": 0.11, "wavenumbers_per_cm": [3723, 3639, 2920, 1662, 1200, 1161, 1153, 963, 681, 568, 438, 424, 310, 261, 228, 198, 160, 134]}, "positions_Å": "O90 8.92 4.38 14.96; H91 9.10 4.23 15.93; C93 7.18 6.92 16.69; O95 8.15 6.81 17.41; O127 9.19 4.18 17.59; H128 9.21 5.13 17.75; H129 8.28 3.95 17.83"}, "reactions": [{"sort": "the group's replacement by the co-reactant", "equation": "C₂H₃O₂* + H₂O → AcOH + OH*", "reacting_bonds": {"where_the_path's_search_began": "at a Si atom bonded to four O, for the second molecule that was tried", "bonds_to_form": ["H128–O95", "O127–Si72"], "bonds_to_break": ["O127–H128", "O94–Si72"]}, "outcome": "Two saddles were found on the path.", "doubts": ["Some of these results are doubtful; see the notes after them."], "values": [{"quantity": "barrier, from the bound molecule to the highest saddle", "eV": {"r²SCAN+rVV10": 0.53, "HSE06-D3(BJ)": 0.57, "optB88-vdW": 0.59, "rev-vdW-DF2": 0.53, "ωB97M-V": 0.64}, "agreement": "The slab's 5 methods with dispersion span 0.11 eV, or 21% of r²SCAN+rVV10's value."}, {"quantity": "energy of the highest saddle, from the reactants apart", "eV": {"r²SCAN+rVV10": -0.09, "HSE06-D3(BJ)": 0.04, "optB88-vdW": -0.02, "rev-vdW-DF2": -0.03, "ωB97M-V": 0.1}, "agreement": "The slab's 5 methods with dispersion disagree on the sign, and span 0.19 eV, about a value near zero."}, {"quantity": "reaction energy with all the products on the surface, from the reactants apart", "eV": {"r²SCAN+rVV10": -0.51, "HSE06-D3(BJ)": -0.5, "optB88-vdW": -0.54, "rev-vdW-DF2": -0.47, "ωB97M-V": -0.44}, "agreement": "The slab's 5 methods with dispersion agree on the sign, and span 0.10 eV, or 20% of r²SCAN+rVV10's value."}, {"quantity": "reaction energy with the by-product in the gas, from the reactants apart", "eV": {"r²SCAN+rVV10": 0.1, "HSE06-D3(BJ)": 0.15, "optB88-vdW": 0.23, "rev-vdW-DF2": 0.1, "ωB97M-V": 0.18}, "agreement": "The slab's 5 methods with dispersion agree on the sign, and span 0.13 eV, about a value near zero."}, {"quantity": "desorption energy of the by-product, which includes the surface's relaxation afterwards, with no barrier searched for", "eV": {"r²SCAN+rVV10": 0.61, "HSE06-D3(BJ)": 0.65, "optB88-vdW": 0.77, "rev-vdW-DF2": 0.57, "ωB97M-V": 0.62}, "agreement": "The slab's 5 methods with dispersion agree on the sign, and span 0.20 eV, or 33% of r²SCAN+rVV10's value."}], "notes": ["Where two minima follow each other on the path, the saddle between them wasn't located. They can differ in conformation or in bonding."], "states": [{"state": "the path's start", "is": "a minimum", "energy_eV": -0.29, "lengths_Å": {"H128–O95": 2.17, "O127–Si72": 3.63, "O127–H128": 0.96, "O94–Si72": 1.65}}, {"state": "saddle 1", "is": "a saddle", "energy_eV": -0.1, "lengths_Å": {"H128–O95": 1.73, "O127–Si72": 2.12, "O127–H128": 0.98, "O94–Si72": 1.69}, "angles_deg": {"O127–H128–O95": 140, "H128–O127–Si72": 110, "O94–Si72–O127": 80}, "imaginary_wavenumber_per_cm": 40, "bonded_neighbours_Å": {"Si72": "O90 1.62, O70 1.66, O60 1.66, O94 1.69, O127 2.12", "O94": "C93 1.33, Si72 1.69", "O95": "C93 1.22", "O127": "H129 0.98, H128 0.98, Si72 2.12", "H128": "O127 0.98"}, "bader_charges_e": {"Si72": 3.34, "O94": -1.42, "O95": -1.24, "O127": -1.31, "H128": 0.64}, "gap_eV": {"r²SCAN+rVV10": 5.33, "HSE06-D3(BJ)": 6.72}, "dipole_e_Å": 0.15}, {"state": "intermediate 1", "is": "a minimum", "energy_eV": -0.12, "lengths_Å": {"H128–O95": 1.48, "O127–Si72": 1.87, "O127–H128": 1.03, "O94–Si72": 1.76}}, {"state": "saddle 2", "is": "a saddle", "energy_eV": -0.09, "lengths_Å": {"H128–O95": 1.21, "O127–Si72": 1.77, "O127–H128": 1.18, "O94–Si72": 1.84}, "angles_deg": {"O127–H128–O95": 159, "H128–O127–Si72": 115, "O94–Si72–O127": 83}, "imaginary_wavenumber_per_cm": 268, "bonded_neighbours_Å": {"Si72": "O90 1.64, O60 1.66, O70 1.71, O127 1.77, O94 1.84", "O94": "C93 1.28, Si72 1.84", "O95": "H128 1.21, C93 1.26", "O127": "H129 0.98, H128 1.18, Si72 1.77", "H128": "O127 1.18, O95 1.21"}, "bader_charges_e": {"Si72": 3.35, "O94": -1.36, "O95": -1.23, "O127": -1.41, "H128": 0.65}, "gap_eV": {"r²SCAN+rVV10": 5.23, "HSE06-D3(BJ)": 6.63}, "dipole_e_Å": 0.26}, {"state": "intermediate 2", "is": "a minimum", "energy_eV": -0.14, "lengths_Å": {"H128–O95": 1.03, "O127–Si72": 1.7, "O127–H128": 1.48, "O94–Si72": 2.01}}, {"state": "the path's end", "is": "a minimum", "energy_eV": -0.51, "lengths_Å": {"H128–O95": 0.98, "O127–Si72": 1.64, "O127–H128": 1.91, "O94–Si72": 4.16}, "bonded_neighbours_Å": {"Si72": "O60 1.61, O90 1.61, O70 1.64, O127 1.64", "O94": "C93 1.21", "O95": "H128 0.98, C93 1.35", "O127": "H129 0.96, Si72 1.64", "H128": "O95 0.98"}, "bader_charges_e": {"Si72": 3.34, "O94": -1.23, "O95": -1.2, "O127": -1.43, "H128": 0.63}, "gap_eV": {"r²SCAN+rVV10": 4.55, "HSE06-D3(BJ)": 5.93}, "dipole_e_Å": 0.29}, {"state": "the surface after the step", "is": "a minimum", "lengths_Å": {"O127–Si72": 1.62}, "bonded_neighbours_Å": {"Si72": "O60 1.61, O90 1.62, O127 1.62, O70 1.64", "O127": "H129 0.96, Si72 1.62"}, "bader_charges_e": {"Si72": 3.34, "O127": -1.43}, "gap_eV": {"r²SCAN+rVV10": 5.3, "HSE06-D3(BJ)": 6.7}, "band_edges_from_the_vacuum_eV": {"r²SCAN+rVV10": {"highest_filled": -6.67, "lowest_empty": -1.38}, "HSE06-D3(BJ)": {"highest_filled": -7.6, "lowest_empty": -0.89}}, "dipole_e_Å": 0.23}, {"state": "the leaving gas", "is": "a molecule of C₂H₄O₂", "lengths_Å": {"H128–O95": 0.97}, "bonded_neighbours_Å": {"O94": "C93 1.20", "O95": "H128 0.97, C93 1.36", "H128": "O95 0.97"}, "bader_charges_e": {"O94": -1.23, "O95": -1.15, "H128": 0.59}, "homo_lumo_gap_eV": {"r²SCAN+rVV10": 6.05, "HSE06-D3(BJ)": 7.24}}], "vibrations_at_its_top": {"method": "r²SCAN+rVV10, harmonic, with imaginary wavenumbers written as negative", "moving_atoms": "C2H5O4Si", "zero_point_energy_less_the_reactants_eV": 0.05, "wavenumbers_per_cm": [3431, 3162, 3108, 3040, 1813, 1668, 1469, 1456, 1436, 1369, 1275, 1161, 1125, 1059, 1043, 962, 871, 792, 757, 668, 640, 613, 519, 511, 440, 423, 332, 278, 238, 216, 179, 117, 110, 55, 39, -249]}, "positions_Å": {"saddle 2": "O60 8.04 5.95 13.06; O70 9.59 6.84 14.75; Si72 8.29 5.73 14.69; O90 9.00 4.26 14.76; C92 4.26 4.77 15.21; C93 5.61 5.22 15.65; O94 6.47 5.40 14.73; O95 5.86 5.41 16.88; H96 3.61 4.61 16.06; H97 4.36 3.86 14.62; H98 3.84 5.54 14.55; O127 8.02 6.17 16.38; H128 7.00 5.80 16.84; H129 8.85 6.25 16.90", "the surface after the step": "O60 7.95 5.91 13.03; O70 9.69 6.83 14.83; Si72 8.54 5.70 14.52; O90 9.25 4.25 14.59; O127 7.33 5.93 15.59; H129 7.61 6.09 16.50"}, "notes_on_the_results": {"doubts": ["O94–Si72 parted between intermediate 2 and the path's end, where no saddle was located, so the saddles given are those of other parts of the step."]}}], "rates": {"about": "Rates are by transition-state theory, from each named method's energies on r²SCAN+rVV10's structures, with a value for each temperature. The spread is the range of the methods' logarithms. rev-vdW-DF2 and optB88-vdW are close kin, so their agreement shows little. Gases are ideal, with their translation, rigid rotation, symmetry number and spin. Calculated vibrations are r²SCAN+rVV10's harmonic ones, of the whole molecule and of the surface's light atoms that it engages. A small imaginary one counts as real, and any under 50 cm⁻¹ is raised to that. Every site is taken to cover 0.2 nm², to match the calculated one, to ignore its neighbours and to trap each molecule that strikes it while it's empty. Desorption follows from that by detailed balance. “At once” marks a constant over kT/h, about 10¹³ s⁻¹, where this theory fails and no spread is given. A reaction's rate is how fast an unreacted site is converted for good, if that were its only reaction. A layer's group that leaves as a molecule counts as lost only once it's in the gas. The rate includes the wait for a molecule, so it can't exceed the collisions, and methods that all reach that limit may still differ on the barrier. Tunnelling, other conformers and a weakly bound molecule's free gliding are left out, so the spread isn't the whole error. These are single steps on an ideal face, and not rates of growth.", "celsius": [150, 250, 350, 450], "gas_pressure_Pa": 10, "log10_collisions_with_a_site_per_second": [4.8, 4.7, 4.7, 4.7], "the_whole_molecule": {"vibrations": "calculated", "entropy_of_adsorption_J_per_mol_K_at_250_C_and_1_bar": -145, "desorption": {"log10_prefactor_per_second_at_250_C": 16.1, "arrhenius_activation_energy_eV_at_250_C": {"r²SCAN+rVV10": 0.51, "rev-vdW-DF2": 0.45, "optB88-vdW": 0.49, "HSE06-D3(BJ)": 0.42, "ωB97M-V": 0.43}, "log10_rate_constant_per_second": {"r²SCAN+rVV10": [10.0, 11.2, 12.0, 12.5], "rev-vdW-DF2": [10.7, 11.8, 12.5, 12.9], "optB88-vdW": [10.2, 11.3, 12.1, 12.6], "HSE06-D3(BJ)": [11.0, 12.0, 12.7, 13.1], "ωB97M-V": [10.9, 11.9, 12.6, 13.0], "spread": [1.0, 0.8, 0.7, 0.6]}}, "log10_share_of_sites_taken_if_it_did_not_react": {"r²SCAN+rVV10": [-5.2, -6.5, -7.3, -7.8], "rev-vdW-DF2": [-6.0, -7.0, -7.8, -8.3], "optB88-vdW": [-5.4, -6.6, -7.4, -7.9], "HSE06-D3(BJ)": [-6.3, -7.3, -8.0, -8.4], "ωB97M-V": [-6.1, -7.2, -7.9, -8.4], "spread": [1.1, 0.8, 0.7, 0.6]}}, "reactions": [{"equation": "C₂H₃O₂* + H₂O → AcOH + OH*", "vibrations": "calculated", "over_its_transition_state_from_the_bound_molecule": {"log10_prefactor_per_second_at_250_C": 11.6, "arrhenius_activation_energy_eV_at_250_C": {"r²SCAN+rVV10": 0.43, "rev-vdW-DF2": 0.44, "optB88-vdW": 0.5, "HSE06-D3(BJ)": 0.48, "ωB97M-V": 0.55}, "log10_rate_constant_per_second": {"r²SCAN+rVV10": [6.5, 7.5, 8.1, 8.6], "rev-vdW-DF2": [6.4, 7.4, 8.1, 8.6], "optB88-vdW": [5.7, 6.8, 7.6, 8.2], "HSE06-D3(BJ)": [5.9, 7.0, 7.8, 8.3], "ωB97M-V": [5.1, 6.3, 7.2, 7.8], "spread": [1.4, 1.2, 0.9, 0.8]}}, "log10_reverse_rate_constant_per_second": {"r²SCAN+rVV10": [7.0, 7.7, 8.2, 8.6], "rev-vdW-DF2": [6.6, 7.4, 8.0, 8.4], "optB88-vdW": [5.7, 6.7, 7.4, 7.8], "HSE06-D3(BJ)": [5.6, 6.6, 7.3, 7.7], "ωB97M-V": [5.5, 6.5, 7.2, 7.7], "spread": [1.5, 1.2, 1.0, 0.9]}, "desorption_of_its_by_product": {"log10_prefactor_per_second_at_250_C": 16.4, "arrhenius_activation_energy_eV_at_250_C": {"r²SCAN+rVV10": 0.5, "rev-vdW-DF2": 0.46, "optB88-vdW": 0.66, "HSE06-D3(BJ)": 0.54, "ωB97M-V": 0.51}, "log10_rate_constant_per_second": {"r²SCAN+rVV10": [10.4, 11.5, 12.3, 12.8], "rev-vdW-DF2": [10.8, 11.9, 12.6, 13.1], "optB88-vdW": [8.4, 10.0, 11.0, 11.7], "HSE06-D3(BJ)": [9.9, 11.2, 12.0, 12.6], "ωB97M-V": [10.2, 11.4, 12.2, 12.7], "spread": [2.4, 1.9, 1.6, 1.4]}}, "log10_chance_that_a_colliding_molecule_reacts_before_it_leaves": {"r²SCAN+rVV10": [-3.6, -3.7, -3.8, -3.9], "rev-vdW-DF2": [-4.3, -4.4, -4.4, -4.4], "optB88-vdW": [-4.5, -4.5, -4.5, -4.4], "HSE06-D3(BJ)": [-5.1, -5.0, -4.9, -4.8], "ωB97M-V": [-5.9, -5.6, -5.4, -5.3], "spread": [2.3, 1.9, 1.6, 1.4]}, "log10_rate_per_site_per_second": {"r²SCAN+rVV10": [1.2, 1.0, 0.9, 0.8], "rev-vdW-DF2": [0.5, 0.4, 0.3, 0.3], "optB88-vdW": [0.3, 0.3, 0.2, 0.2], "HSE06-D3(BJ)": [-0.3, -0.3, -0.2, -0.1], "ωB97M-V": [-1.1, -0.9, -0.7, -0.6], "spread": [2.3, 1.9, 1.6, 1.4]}}]}, "notes_on_the_results": {"doubts": ["The layer is crowded, in that its weakest molecule gains 0.3 eV less than a lone one in r²SCAN+rVV10. Any one molecule's loss can relieve that, so a fast loss may only thin the layer."]}, "run_times": ["r²SCAN+rVV10 relaxation, with the learned potential PET-MAD choosing the steps, 6 runs (121 to 129 atoms): 54 to 124 s each on 16 vCPUs (AMD EPYC).", "r²SCAN+rVV10 single point, with a search for lower electronic states, 12 runs (121 to 129 atoms): 57 to 91 s each on 16 vCPUs (AMD EPYC).", "r²SCAN+rVV10 relaxation of a molecule in the DFT code, with the learned potential PET-MAD choosing the steps, 2 runs (3 to 8 atoms): 14 to 23 s each on 8 vCPUs (AMD EPYC).", "r²SCAN+rVV10 single point of a molecule in the DFT code, with a search for lower electronic states, 2 runs (3 to 8 atoms): 15 to 30 s each on 8 vCPUs (AMD EPYC).", "search for the step's paths with the learned potential PET-MAD and D3(BJ) (129 atoms): 5,548 s on 32 vCPUs (AMD EPYC).", "r²SCAN+rVV10 search for saddles and their ends in the DFT code, with the learned potential PET-MAD choosing the steps (129 atoms): 898 s on 16 vCPUs (AMD EPYC).", "anneals by molecular dynamics, and relaxations with a learned potential, and not DFT (121 atoms): 54 s on one shared H100.", "rev-vdW-DF2 single point of a molecule in the DFT code, with a search for lower electronic states, 2 runs (3 to 8 atoms): 9 to 26 s each on 8 vCPUs (AMD EPYC).", "optB88-vdW single point of a molecule in the DFT code, with a search for lower electronic states, 2 runs (3 to 8 atoms): 16 to 25 s each on 8 vCPUs (AMD EPYC).", "HSE06-D3(BJ) single point of a molecule in the DFT code, with a search for lower electronic states, 2 runs (3 to 8 atoms): 10 to 28 s each on 8 vCPUs (AMD EPYC).", "ωB97M-V single point of a molecule in the DFT code, with a search for lower electronic states, 2 runs (3 to 8 atoms): 44 to 81 s each on 8 vCPUs (AMD EPYC).", "rev-vdW-DF2 single point, with a search for lower electronic states (126 atoms): 63 s on 16 vCPUs (AMD EPYC).", "optB88-vdW single point, with a search for lower electronic states (126 atoms): 57 s on 16 vCPUs (AMD EPYC).", "HSE06-D3(BJ) single point, with a search for lower electronic states (126 atoms): 15 s on one H200.", "ωB97M-V single point, with a search for lower electronic states (126 atoms): 29 s on one H100.", "rev-vdW-DF2 single points on 5 structures in the DFT code, with a search for lower electronic states (129 atoms): 254 s on 16 vCPUs (AMD EPYC).", "optB88-vdW single points on 5 structures in the DFT code, with a search for lower electronic states (129 atoms): 302 s on 16 vCPUs (AMD EPYC).", "HSE06-D3(BJ) single points on 5 structures in the DFT code, with a search for lower electronic states (129 atoms): 61 s on one H200.", "ωB97M-V single points on 5 structures in the DFT code, with a search for lower electronic states (129 atoms): 167 s on one H200.", "r²SCAN+rVV10 force constants by finite differences in the DFT code, 7 runs (121 to 129 atoms): 167 to 799 s each on 16 vCPUs (AMD EPYC).", "r²SCAN+rVV10 force constants by finite differences in the DFT code, 2 runs (3 to 8 atoms): 57 to 188 s each on 8 vCPUs (AMD EPYC)."]}